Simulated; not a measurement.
{"formula": "Tl2CeCu2S4", "space_group": "C2/m", "property": "electric field gradients and quadrupole couplings", "method": {"name": "r²SCAN", "program": "dft", "known_error": "In our tests on 74 crystals, 83 quadrupole couplings of various elements lay typically 10% from the measured ones, and within 25% four times in five, though small ones can be far off."}, "notes": ["The gradients are for atoms at rest. Vzz is the tensor's principal value of largest size. A coupling is the size of eQVzz/h, for the isotope's tabulated quadrupole moment Q (Stone, IAEA, INDC(NDS)-0833, 2021). A site's number counts its element's sites in the structure's order.", "Spin–orbit coupling is left out, which can move the gradients at and beside Tl and Ce. In our tests it moved some heavy elements' by next to nothing, and Bi's in Bi₂Se₃ by over half.", "We haven't compared a gradient at Tl with measurement, so the known error doesn't cover it.", "The remaining notes are on the crystal's structure and ground state.", "r²SCAN leaves the 4f electron of trivalent Ce at the Fermi level, which can make an insulator a metal. A partly filled 4f shell has several states in r²SCAN, and a calculation can end in one that is up to 0.1 eV per atom above the lowest.", "r²SCAN puts Cu's and Ag's filled d levels too high, so such a compound's gap is typically 0.6 to 1.1 eV too narrow, and can close.", "With spin–orbit coupling a gap in r²SCAN is usually too narrow, so it needn't be nearer the real one than the gap without."], "caution": "The crystal's structure or ground state is in some doubt; see the notes after the results.", "structure": {"cell": {"a": 14.388, "b": 3.964, "c": 7.675, "beta": 109.4}, "sites": [["Tl", "4i", 0.1403, 0, 0.5734], ["Ce", "2a", 0, 0, 0], ["Cu", "4i", 0.3186, 0, 0.0128], ["S", "4i", 0.2003, 0, 0.1669], ["S", "4i", 0.4746, 0, 0.2288]], "relaxed_in": "r²SCAN", "starting_structure": "a calculated one from the Alexandria database"}, "values": {"sites": {"Tl": {"Vzz_1e21_V_per_m2": -3.36, "asymmetry": 0.04}, "Ce": {"Vzz_1e21_V_per_m2": null}, "Cu": {"Vzz_1e21_V_per_m2": -0.82, "asymmetry": 0.77, "Vzz_axis": "along b", "isotope": "63Cu", "quadrupole_coupling_size_MHz": 4.38, "highest_NQR_line_MHz": 2.4}, "S1": {"Vzz_1e21_V_per_m2": -3.85, "asymmetry": 0.16, "isotope": "33S", "quadrupole_coupling_size_MHz": 6.46, "highest_NQR_line_MHz": 3.24}, "S2": {"Vzz_1e21_V_per_m2": 3.52, "asymmetry": 0.22, "isotope": "33S", "quadrupole_coupling_size_MHz": 5.9, "highest_NQR_line_MHz": 2.98}}}, "ground_state": {"method": "r²SCAN", "program": "dft", "energy_above_hull_meV_per_atom": 0, "magnetic_order": "none"}, "notes_on_the_results": {"notes": ["In 10²¹ V/m², Vzz comes out as +7.04 (asymmetry 0.37) at Ce. That isn't given as a value, since the f shell may be partly filled, and this calculation can't be relied on for which of its orbitals are filled.", "By Löwdin's projections, Cu's d orbitals hold 9.74 electrons, and dxy + dx²−y² − (dxz + dyz)/2 − dz² is −0.01, with z along the axis of Vzz. These counts move charge from anions to cations, so they compare only between sites with like neighbours, and to about 0.03 electron. A positive imbalance makes Vzz more positive, but uneven p orbitals, which aren't counted, often outweigh it.", "The remaining notes are on the crystal's structure and ground state.", "Its Ce comes out tetravalent, with no moment, which is doubtful in a compound without N, O, F or Cl: in our tests Ce was trivalent in all 30 such compounds that had a gap and a measured structure, though most of their formulas ask for that. So the real crystal, if it exists, may have moments on Ce, and then a narrower gap or none, whatever the method's usual error."]}, "run_times": {"this_property": ["r²SCAN single point with electric field gradients (9 atoms, 200 k-points): 57 s on 4 vCPUs (AMD EPYC).", "r²SCAN single point (9 atoms, 200 k-points): 70 s on 4 vCPUs (Intel Xeon).", "Together these used 8.5 vCPU-minutes."]}}